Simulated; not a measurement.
{"property": "adsorption energy", "adsorbate": "CoCp2", "adsorbate_name": "bis(cyclopentadienyl)cobalt", "adsorbate_formula": "C10H10Co", "surface": "bare NiSi(010), in the setting Pnma, whose b is the shortest axis", "series": ["Adsorption of compounds of Co on bare NiSi(010), in the setting Pnma, whose b is the shortest axis, changing the ligands", "Adsorption of the compounds MCp2 on bare NiSi(010), in the setting Pnma, whose b is the shortest axis, changing the central atom M", "Adsorption of CoCp2 on bare silicides and aluminides, changing the compound"], "definition": "The energy of the slab with one adsorbate, less those of the relaxed clean slab and the free adsorbate, so that a negative one means binding. It has no zero-point, thermal or spin–orbit term.", "method": "Plane-wave PAW DFT, with a dipole correction and Gaussian smearing of 0.2 eV, extrapolated to none. r²SCAN+rVV10 relaxed the slabs at a cutoff of 570 eV with a shifted 2×2 mesh, and their energies are single points with a shifted 3×3 mesh. rev-vdW-DF2 and vdW-DF2 each relaxed the lowest structure and its references again, with no search of its own (so a looser form may be lower in it) and with the slab scaled to its own lattice, at 510 eV (570 for vdW-DF2). The free adsorbate is in a box, at Γ with 0.01 eV of smearing, relaxed from a conformer that the learned potential OrbMol chose. The DFT code's cutoffs are the middle of a smooth edge, and its single points have its search for lower electronic states. The slab's runs have no spin, and that with the adsorbate was tested for a magnetic state.", "slab": "The slab was cut from the bulk crystal, with 5 atomic layers. The lowest 2 are held at the bulk's places. Its cell has 40 Ni and 40 Si, and one adsorbate on one side, which is 0.89 per nm².", "search": "The learned potential PET-MAD with D3 and another learned potential proposed poses from 240 starts and 48 further moves. DFT took a few steps in 14 trials, and went on to relax 5. The search was for the whole molecule, and didn't look for its reactions, whose products may lie much lower. A further search with PET-MAD, from 80 more starts, let the molecule's ligands slip on its metal, and DFT's trials include its best whole poses. Starts were put in contact, so a barrier may lie between the gas and a structure here.", "known_errors": "This sort of face wasn't checked against measurements. On others r²SCAN+rVV10 mostly bound small adsorbates too strongly, with mean errors of 23% for atoms, radicals and CO on bare metals, 31% for other molecules there and 41% on bare conducting compounds. Against the RPA on its own structures, on Cu, Ru, Mo and TiN, r²SCAN+rVV10 bound molecules more strongly by 0.42 eV on average (44%, in 38 cases), and atoms and radicals by 0.45 eV (12%, in 17). rev-vdW-DF2 did so by 21% and 13%. In 70 random cases, two searches that were at least as thorough as this one differed by over 0.05 eV in five (by up to 1.2 eV, or about 50%), and in a sixth only one of them found a minimum with the molecule whole. So a lower structure is missed in a few per cent or more. In 25 cases, 1.3 to 2 times the area moved the energy by 0.02 eV on average (1%), and 0.19 at most. On ten metallic faces two more held layers moved CO's and O's energies by 0.06 eV on average (2%), and by 0.13 at most.", "notes": ["A ligand has slipped or loosened, so that 6 of the molecule's 10 Co–C bonds are still near a normal length.", "This five-layer slab takes a (1×2) distortion of up to 0.5 Å, which is calculated and not a measured one, and an adsorbate can change it.", "The energies here count from a higher, metastable form."], "doubts": ["Some of these results are doubtful; see the notes after them."], "adsorption_energy_eV": {"r²SCAN+rVV10": -2.27, "rev-vdW-DF2": -2.24, "vdW-DF2": -1.3}, "agreement": "The 3 functionals agree on the sign. They span 0.97 eV, or 43% of r²SCAN+rVV10's value.", "in_r²SCAN+rVV10": {"geometry": {"about": "A bond here is a distance within 0.4 Å of the sum of two covalent radii, or 0.3 Å with H.", "binding": "Its Co is bonded to 2 Si of the surface; 1 of its C is bonded to 1 Si of the surface; 2 of its C are each bonded to 1 Ni of the surface. Within the adsorbate 4 Co–C bonds opened and 1 Co–H bond formed. Within the slab 4 Ni–Si bonds opened and 2 Ni–Si bonds formed.", "bonds_to_the_surface": {"adsorbate Co (which had bonds to 10 C) to surface Si": {"ang": [2.29, 2.41], "bond_index_ICOBI": [0.61, 0.54]}, "adsorbate C (which had bonds to 2 C, 1 H and 1 Co) to surface Si": {"ang": [1.99], "bond_index_ICOBI": [0.63]}, "adsorbate C (which had bonds to 2 C, 1 H and 1 Co) to surface Ni": {"ang": [2.27, 2.37], "bond_index_ICOBI": [0.12, 0.15]}}, "height_of_its_lowest_Co_over_the_outermost_Ni_and_Si_ang": 1.79, "its_most_changed_bonds_free_and_adsorbed_ang": {"Co–C": [[2.109, 4.243], [2.092, 4.216], [2.054, 3.157], [2.065, 3.129]], "C–C": [[1.414, 1.504], [1.405, 1.368], [1.442, 1.415], [1.424, 1.404]], "C–H": [[1.078, 1.152], [1.079, 1.089], [1.078, 1.086], [1.079, 1.082]]}, "largest_move_in_the_slab_but_for_H_ang": {"Si": 0.83}, "shortest_distance_to_its_periodic_images_ang": 3.2}, "parts_of_the_energy_eV": {"straining_the_slab": 0.36, "straining_the_adsorbate": 3.4, "between_its_periodic_images_without_the_slab": -0.03, "joining_the_two_in_those_shapes": -6.0}, "rVV10's_term_within_the_whole_eV": -0.83, "bader_charges_e": {"net_on_the_adsorbate's_atoms": -0.62, "at_its_closest_bonds_before_and_after": {"adsorbate Co (which had bonds to 10 C)": [0.79, 0.29], "surface Si": [0.3, 0.36], "adsorbate C (which had bonds to 2 C, 1 H and 1 Co)": [-0.13, -0.54], "surface Ni": [-0.28, -0.34]}}, "dipole_of_the_free_adsorbate_debye": 0.04, "work_function_clean_and_covered_eV": [4.81, 3.83], "d_band_centre_of_the_clean_site_from_the_fermi_level_eV": {"Ni": -1.92}, "moments_muB": {"free_adsorbate": 1.0, "clean_slab": 0.0, "slab_with_the_adsorbate": 0.0, "of_which_on_the_adsorbate_by_hirshfeld": 0.0}, "other_relaxed_structures": [{"binding": "2 of its C are each bonded to 1 Si of the surface. Within the adsorbate 1 Co–C bond opened.", "closest_bonds": ["adsorbate C (which had bonds to 2 C, 1 H and 1 Co) to surface Si, 1.94 Å", "adsorbate C (which had bonds to 2 C, 1 H and 1 Co) to surface Si, 1.97 Å"], "moment_muB": 1.0, "energy_from_the_same_zero_eV": -1.74}, {"binding": "Its Co is bonded to 1 Ni and 1 Si of the surface; 1 of its C is bonded to 1 Si of the surface. Within the adsorbate 3 Co–C bonds opened and 1 Co–H bond formed.", "closest_bonds": ["adsorbate Co (which had bonds to 10 C) to surface Si, 2.27 Å", "adsorbate C (which had bonds to 2 C, 1 H and 1 Co) to surface Si, 1.96 Å"], "moment_muB": 1.12, "energy_from_the_same_zero_eV": -1.66}, {"binding": "Its C is near enough to the surface's Ni for a long or partial bond.", "closest_bonds": ["adsorbate C (which had bonds to 2 C, 1 H and 1 Co) to surface Ni, 2.42 Å"], "moment_muB": 0.72, "energy_from_the_same_zero_eV": -1.1}], "structure": {"about": "In Å, from the slab's nearest atom, with z along the outward normal.", "cell_ang": [[10.179, 0.0, 0.0], [0.0, 11.095, 0.0], [0.0, 0.0, 28.0]], "adsorbate": ["Co -3.50 -1.26 1.74", "C -4.49 -2.85 2.62", "C -5.23 -1.64 2.81", "C -4.42 -0.75 3.57", "C -3.19 -1.41 3.84", "C -3.22 -2.69 3.25", "H -4.88 -3.76 2.16", "H -6.24 -1.46 2.46", "H -4.70 0.25 3.88", "H -2.35 -0.97 4.36", "H -2.43 -3.43 3.27", "C -1.79 1.31 2.42", "C -0.51 1.46 3.05", "C 0.26 0.36 2.76", "C -0.46 -0.53 1.86", "C -1.84 0.06 1.78", "H -2.64 1.97 2.55", "H -0.20 2.33 3.60", "H 1.28 0.21 3.07", "H -0.35 -1.61 1.96", "H -2.61 -0.09 0.94"], "nearest_atoms_of_the_slab": ["Si 0.00 0.00 0.00", "Ni -1.68 1.55 0.07", "Si -2.58 -2.49 0.04", "Ni -4.23 -4.01 -0.03", "Si -4.87 -0.07 0.16", "Si -3.16 0.70 -1.52", "Ni -1.54 -0.93 -1.54", "Ni -4.18 2.24 -0.14", "Si -7.59 -2.54 -0.03", "Ni -6.71 -4.67 -0.15", "Si -2.43 3.77 -0.07", "Ni -4.06 -1.54 -1.56", "Si -4.98 -6.25 -0.03", "Ni 0.87 -3.93 -0.09", "Ni 0.94 2.16 -0.18", "Ni 0.99 -1.56 -1.46", "Ni -1.67 -4.68 -0.13", "Si -0.68 -3.12 -1.48", "Ni -6.65 1.37 -0.06", "Si -5.69 -3.14 -1.53"]}}, "as_the_other_functionals_relaxed_it": {"rev-vdW-DF2": {"lattice_longer_by_percent": 0.9, "binding": "Its Co is bonded to 2 Si of the surface; 1 of its C is bonded to 1 Si of the surface; 2 of its C are each bonded to 1 Ni of the surface. Within the adsorbate 4 Co–C bonds opened and 1 Co–H bond formed.", "bond_from_its_Co_to_Si_ang": 2.29, "clean_slab's_largest_move_from_r²SCAN+rVV10's_scaled_one_ang": 0.5}, "vdW-DF2": {"lattice_longer_by_percent": 4.0, "binding": "Its Co is bonded to 2 Si of the surface; 1 of its C is bonded to 1 Si of the surface. Within the adsorbate 4 Co–C bonds opened and 1 Co–H bond formed.", "bond_from_its_Co_to_Si_ang": 2.33, "clean_slab's_largest_move_from_r²SCAN+rVV10's_scaled_one_ang": 0.5}}, "orbital_levels_from_the_vacuum_eV": {"about": "An empty level within 1.2 eV of the vacuum is left out.", "r²SCAN+rVV10": {"free_adsorbate": {"highest_filled": -3.04, "lowest_empty": -2.17}}}, "notes_on_the_results": {"doubts": ["In vdW-DF2 the adsorbate moved the slab otherwise than in r²SCAN+rVV10, by up to 0.7 Å.", "In rev-vdW-DF2 an atom of the slab far from the adsorbate moved by 0.2 Å, so that value may depend on the size of the cell, and compare two forms of the slab.", "It counts as whole, but has 4 Co–C bonds stretched by over 18%, and so has gone part of the way to a reaction."]}, "runs_below": "They are those on the slab with its adsorbate, and any that ran out of memory. The references' had like inputs, and are left out with their warnings. The first steps were stopped after six on purpose, which the DFT code can call a failure.", "run_times": ["relaxations with a learned potential, and not DFT (101 atoms): 20 s on one shared H100.", "search for poses with the learned potential PET-MAD-S 1.6.0 and D3, 2 runs (101 atoms): 1,431 to 1,469 s each on 16 vCPUs (AMD EPYC).", "r²SCAN+rVV10 first steps from several poses in the DFT code, 4 runs (101 atoms): 1,293 to 3,560 s each on 8 vCPUs (AMD EPYC, Intel Xeon).", "r²SCAN+rVV10 relaxation, 7 runs (101 atoms): 170 to 6,038 s each on 8 vCPUs (AMD EPYC, Intel Xeon).", "r²SCAN+rVV10 single point, 4 runs (101 atoms): 360 to 2,965 s each on 16 vCPUs (AMD EPYC, Intel Xeon).", "rev-vdW-DF2 relaxation (101 atoms): 619 s on 8 vCPUs (Intel Xeon).", "rev-vdW-DF2 single point (101 atoms): 334 s on 8 vCPUs (Intel Xeon).", "vdW-DF2 relaxation (101 atoms): 1,074 s on 8 vCPUs (Intel Xeon).", "vdW-DF2 single point (101 atoms): 288 s on 8 vCPUs (Intel Xeon)."]}